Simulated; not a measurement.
{"formula": "CrSnO4", "space_group": "C2/m", "property": "refractive index and optical absorption", "method": {"name": "r²SCAN+U by independent particles, moved to HSE06's gap, without excitons, local fields, phonons or spin–orbit coupling", "program": "dft", "known_error": "We have no test on magnets, and in our tests on 54 other crystals with direct gaps over 1.2 eV, it missed the refractive index measured below the gap by 3% on average."}, "notes": ["HSE06 can hold up moments and open a false gap in a compound that is really a metal, as many with one d electron or a mixed valence are.", "The onsets share the error of HSE06's gap. In our tests on 44 magnetic insulators of 3d metals, HSE06 missed the measured gap, mostly an edge of absorption, by 0.7 eV on average, and was usually too wide.", "Coordinates of k are in the reciprocal axes of the conventional cell.", "The remaining notes are on the crystal's structure and ground state.", "r²SCAN+U can choose the wrong magnetic order, or give one to a crystal that really has none.", "With a U, an order of the d orbitals can distort a crystal far more than it really does."], "caution": "Some of these results are doubtful; see the notes after them.", "values": {"refractive_index_at_long_wavelengths": 2.44, "electronic_permittivity": 6.04, "refractive_index_at_589_nm": 2.86, "refractive_index_at_589_nm_by_polarisation": {"at 27° from a": 2.32, "along b": 2.69, "at 28° from c": 3.57}, "birefringence_at_long_wavelengths": 0.717, "birefringence_at_589_nm": 1.252, "abbe_number": null, "onset_of_direct_absorption_at_1_per_μm_eV": 1.91, "onset_above_band_gap_eV": 0.01, "onset_of_direct_absorption_at_10_per_μm_eV": 2.04, "direct_absorption_at_589_nm_per_μm": 11, "efficiency_of_an_ideal_solar_cell_0.5_μm_thick_by_direct_absorption_percent": 24.6}, "structure": {"cell": {"a": 6.552, "b": 6.492, "c": 3.063, "beta": 91.56}, "sites": [["Cr", "2a", 0, 0, 0], ["Sn", "2d", 0, 0.5, 0.5], ["O", "4g", 0, 0.2942, 0], ["O", "4i", 0.1825, 0, 0.4882]], "relaxed_in": "r²SCAN+U (U = 1 eV on Cr)", "starting_structure": "a calculated one, made by putting other elements into a structure from the Materials Project or the Crystallography Open Database and relaxing it with the learned potential PET-OMat"}, "ground_state": {"method": "r²SCAN+U", "program": "dft", "energy_above_hull_meV_per_atom": 80, "magnetic_order": "ferromagnetic"}, "notes_on_the_results": {"notes": ["Every transition is moved up by 1.57 eV, which makes the least direct gap 1.91 eV, as in HSE06. That is also its band gap, to within 0.02 eV.", "The transition across r²SCAN+U's least direct gap, at a point near k = (0.51, 0, −0.3), is weak: its Kane energy 2|p|²/m is 0.24 eV, as a mean over polarisations. No transition at that point up to 3.0 eV higher has a mean Kane energy of 1 eV.", "Some polarisation reaches 1 per μm at 1.91 eV, and at 2.14 eV all of them do, a spread of 0.23 eV. The first polarisation lies at 34° from c and the last at 32° from a, 89° apart.", "Up to 9 eV, the mean ε₂, smoothed, has peaks of 4.3 at 2.5 eV, 4.8 at 3.2 eV and 5.6 at 7.3 eV.", "Light of 589 nm lies above the direct gap, so the index there is the real part of a complex one, which we haven't tested and which can change fast with the wavelength. The mean index doesn't rise from 656 nm to 486, where it is 3.03 and 2.66, so it has no Abbe number.", "The mean indices, the absorption, its onsets and the efficiency are from n and k averaged over the three principal polarisations, whose permittivities are the eigenvalues of the complex tensor. The electronic permittivity is the mean of those eigenvalues in the static limit, and so needn't be the mean index squared. At 589 nm the three polarisations have indices of 2.33, 2.69 and 3.57, and coefficients 4πk/λ of 0.83, 1.9 and 30 per μm. The onsets that are given for single polarisations are for linear ones, which needn't be these. Where the polarisations differ much, a real film or powder can be far from their mean, depending on its grains' size and orientation.", "Sunlight (AM1.5G) offers 16.8 mA/cm² above the band gap of 1.91 eV, of which a film 500 nm thick on a mirror, with no reflection at its front, absorbs 16.6. With only the radiative loss of a perfect absorber with that gap, a film's efficiency would be 24.6%. That is as uncertain as the absorption near the edge.", "The shift exceeds the gap that it corrects, so the strength of the absorption near the edge is uncertain. Where that absorption is strong, the index is uncertain too, even at long wavelengths. In a magnet one shift for all transitions is crude, and those within an ion's own shell, which colour many such crystals, are missing.", "The remaining notes are on the crystal's structure and ground state.", "The crystal's relaxation began in space group Cmmm with 6 atoms in the primitive cell, and didn't keep that symmetry.", "Another structure of this formula, one from Alexandria in space group P2_1/c, lies 11 meV per atom below the crystal.", "In our tests on oxides of tetravalent or pentavalent Cr, so narrow a gap in r²SCAN with a U was typically a quarter of HSE06's. So it may be several times too narrow, though the only one that we could set against measurement was too wide."]}, "run_times": {"this_property": ["HSE06 single point with band energies (6 atoms, 128 k-points, bands at 3 k-points, spin-polarised): 20 s on 16 vCPUs (AMD EPYC).", "r²SCAN+U single point with independent-particle optics, 2 runs (6 atoms, 576 k-points, spin-polarised): 42 s (1 k-point for the optics, 13 empty bands) and 17 min (22 empty bands) on 4 vCPUs (AMD EPYC).", "Together these used 76 vCPU-minutes."]}}